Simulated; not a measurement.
{"formula": "CrMn6Co5", "space_group": "Cmmm", "property": "magnetocrystalline anisotropy and orbital moments", "method": {"name": "r²SCAN with spin–orbit coupling, in the projected form, by second variation, summed by tetrahedra, without the spins' canting", "program": "dft", "known_error": "On 20 ferromagnetic metals in our tests, given their measured structures and orders, it had the measured easy direction for 16 and the anisotropy constant within a factor of two for 10, but another order can reverse its sign. r²SCAN has no unique form for spins that can tilt. On 60 random magnets with small cells, in the DFT code but with smearing, older PAW data and coarser k-meshes, the spin–orbit part in its multicollinear form, which we trust less, differed from the projected form's by a median of 21%, and had the other sign for 6."}, "notes": ["These values belong to the calculated collinear order, which may well not be the real one, and another order would have others.", "The anisotropy field is 2K/M, the magnetic hardness is √(K/μ₀M²), and the bound on the energy product is for a coercivity as large as that field.", "The anisotropy is for 0 K, and includes the dipolar energy. We haven't tested the orbital moments against measurements.", "The remaining notes are on the crystal's structure and ground state.", "r²SCAN puts the magnetic metals Cr, Fe and Co too low in energy beside many of their compounds, so one that has been made can seem unstable, most of all where that element is among its competing phases.", "r²SCAN can give a metal moments that are too large, or that the real one lacks, and can choose the wrong order.", "r²SCAN's large moments on Mn made several metals' volumes over 5% too large in our tests."], "values": {"anisotropy_constant_MJ_per_m3": 0.053, "anisotropy_energy_meV_per_magnetic_atom": 0.0039, "easy_axis": "c", "hard_axis": "b", "direction_is_clear_of_the_k_point_error": true, "anisotropy_field_T": 0.077, "magnetic_hardness_parameter": 0.15, "bound_on_the_energy_product_kJ_per_m3": 102, "spin_magnetisation_T": 1.74, "orbital_moments_μB": {"spins along c": {"Cr": -0.008, "Mn1": 0.013, "Mn2": 0.013, "Co1": 0.044, "Co2": 0.028, "Co3": 0.032}, "spins along a": {"Cr": -0.008, "Mn1": 0.013, "Mn2": 0.013, "Co1": 0.039, "Co2": 0.029, "Co3": 0.033}}}, "structure": {"cell": {"a": 4.058, "b": 12.169, "c": 5.752}, "sites": [["Cr", "2a", 0, 0, 0], ["Mn", "4l", 0, 0.5, 0.2576], ["Mn", "8n", 0, 0.1696, 0.253], ["Co", "2d", 0, 0, 0.5], ["Co", "4i", 0, 0.3344, 0], ["Co", "4j", 0, 0.3349, 0.5]], "relaxed_in": "r²SCAN", "starting_structure": "a calculated one from the Alexandria database"}, "ground_state": {"method": "r²SCAN", "program": "dft", "energy_above_hull_meV_per_atom": 30, "magnetic_order": "ferrimagnetic"}, "notes_on_the_results": {"notes": ["In the calculated order, spins are parallel out to 2.50 Å, and opposed in all of the Cr–Mn1 pairs at 2.51 Å and in all of the Cr–Mn2 pairs at 2.53 Å. An element's sites are numbered as they come in the structure. The real crystal's pattern can be another.", "Spin–orbit coupling is added to the collinear state by second variation. In r²SCAN the spin moments within atomic spheres are Cr −2.87, Mn1 3.09, Mn2 3.14, Co1 1.47, Co2 1.14, Co3 1.32 μB. The magnetic atoms are taken to be those of Cr, Mn1, Mn2, Co1, Co2 and Co3.", "The easiest direction is c. Spins along a cost 0.0039 meV per magnetic atom more, and along b, the hardest, 0.0057. The barrier between the first two is K = 0.053 MJ/m³, to within about 0.013 from the k-points and how they are summed.", "In meV per magnetic atom, the energy along a less that along c is made of +0.0108 from spin–orbit coupling in second variation with smearing, −0.0017 from removing the smearing and −0.0052 from the dipolar fields between the atoms (without a sample's shape). Half the change in each element's spin–orbit energy is Cr +0.0006, Mn +0.0089, Co +0.0014. That splits what two elements cause together equally between them, and would add up to the first part if second order were exact.", "Orbital moments are means over a site's atoms, projected on orthogonalised (Löwdin) atomic orbitals, in second variation, and positive where parallel to the atom's spin.", "The dipolar part is summed over the spin density of the run without spin–orbit coupling. It leaves out each atom's field on itself, taking an atom to be all the points that lie nearest to it.", "In its projected form, r²SCAN sees the spin density only along the direction that is being tested, so a tilt of the spins away from that direction has no exchange field. Symmetry lets the spins cant when they lie along some of these directions. The projected form leaves out the energy of that canting, which can exceed the whole anisotropy, and reverse its sign.", "The finest k-mesh has 2,592 points. The directions' energies are summed on it by tetrahedra, which have no smearing but converge more slowly with the k-mesh. The density, the spin and orbital moments and the elements' shares have a Gaussian smearing of 0.1 eV. The PAW data and the cutoff, of 561 eV, are the defaults of the DFT code."]}, "run_times": {"this_property": ["r²SCAN single point (12 atoms, 324 k-points, spin-polarised): 52 s on 8 vCPUs (Intel Xeon).", "NumPy and SciPy, dipolar sum over the spin density: 9 s on 8 vCPUs (Intel Xeon).", "r²SCAN single point with force-theorem magnetic anisotropy, continued from the converged state (12 atoms, 324 k-points, 2,592-point k-mesh for the non-self-consistent bands, spin-polarised): 22 min on 8 vCPUs (Intel Xeon).", "Together these used 3.1 vCPU-hours."]}}